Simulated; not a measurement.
{"formula": "C9H13N3O", "space_group": "P-1", "property": "spin–orbit splittings at the band edges", "method": {"name": "r²SCAN with spin–orbit coupling", "program": "dft", "known_error": "In our tests on 11 semiconductors with no atom heavier than tellurium, r²SCAN's split-off energies were typically 5% under the measured ones (in Carrier and Wei, arXiv:cond-mat/0403409), while its gaps are usually too narrow, and its spin splittings have had only one test against measurement (Sakano et al., arXiv:1205.3005)."}, "notes": ["The bands, and so the gap, were made self-consistent with spin–orbit coupling, with no atom moved.", "The crystal has an inversion, which with time reversal keeps every level twofold, so no band's spins are split.", "Coordinates of k are in the reciprocal axes of the conventional cell.", "The remaining notes are on the crystal's structure and ground state.", "In a crystal of molecules, the gap in r²SCAN+rVV10 was typically 35 to 45% narrower than by G₀W₀ in our tests."], "values": {"r²SCAN_gap_without_the_coupling_eV": 3.39, "r²SCAN_gap_with_the_coupling_eV": 3.39, "valence_top_at": "zone-boundary point k = (0, 0, 0.5)", "conduction_bottom_at": "Γ", "valence_spin_splitting_meV": 0, "valence_spin_splitting_coefficient_α_eV_Å": 0, "conduction_spin_splitting_meV": 0, "conduction_spin_splitting_coefficient_α_eV_Å": 0}, "structure": {"cell": {"a": 5.138, "b": 5.87, "c": 14.831, "alpha": 88.77, "beta": 84.01, "gamma": 83.89}, "sites": [["C", "2i", 0.005, 0.3459, 0.3949], ["C", "2i", 0.1247, 0.542, 0.3436], ["C", "2i", 0.222, 0.2449, 0.7365], ["C", "2i", 0.2247, 0.818, 0.0603], ["C", "2i", 0.2471, 0.4303, 0.7915], ["C", "2i", 0.3787, 0.0385, 0.7498], ["C", "2i", 0.4244, 0.4087, 0.8568], ["C", "2i", 0.417, 0.7945, 0.1303], ["C", "2i", 0.445, 0.979, 0.1853], ["H", "2i", -0.001, 0.1097, 0.6488], ["H", "2i", 0.0411, 0.917, 0.0863], ["H", "2i", 0.1305, 0.5933, 0.7837], ["H", "2i", 0.1763, 0.6511, 0.0402], ["H", "2i", 0.2231, 0.4733, 0.2792], ["H", "2i", 0.2393, 0.8954, 0.4982], ["H", "2i", 0.2804, 0.5918, 0.3815], ["H", "2i", 0.3028, 0.9064, -0.0008], ["H", "2i", 0.3307, 0.444, 0.5677], ["H", "2i", 0.3227, 0.1397, 0.1778], ["H", "2i", 0.3656, 0.8932, 0.7071], ["H", "2i", 0.4402, 0.5559, 0.8982], ["H", "2i", 0.5044, 0.8342, 0.5531], ["O", "2i", 0.1332, 0.1557, 0.403], ["N", "2i", 0.0589, 0.2597, 0.6672], ["N", "2i", 0.244, 0.6087, 0.5699], ["N", "2i", 0.3767, 0.7671, 0.515]], "relaxed_in": "r²SCAN+rVV10", "starting_structure": "a measured one from the Crystallography Open Database"}, "ground_state": {"method": "r²SCAN+rVV10", "program": "dft", "energy_above_hull_meV_per_atom": 167, "magnetic_order": "none"}, "notes_on_the_results": {"notes": ["Without the coupling, neither edge is a threefold level that lies clear of the other bands, so no split-off energy is given.", "The remaining notes are on the crystal's structure and ground state.", "Its volume ends 5% smaller than in the measured structure from which it began. The calculation leaves out thermal and zero-point expansion."]}, "run_times": {"this_property": ["r²SCAN single point, 2 runs (52 atoms): 5 s (24 k-points) and 15 s (100 k-points) on 16 vCPUs.", "r²SCAN single point with band energies, 2 runs (52 atoms, 24 k-points): 7 s (bands at 14 k-points) and 16 s (bands at 82 k-points) on 16 vCPUs (AMD EPYC).", "r²SCAN+SOC single point with band energies (52 atoms, 24 k-points, with a search for the band edges over many further k-points): 20 s on 16 vCPUs (Intel Xeon).", "Together these used 17 vCPU-minutes."]}}